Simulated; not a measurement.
{"formula": "Ta2NbAlB8", "space_group": "P6/mmm", "property": "relaxed structure and formation energy", "method": {"name": "r²SCAN", "program": "dft", "known_error": "On alloys and other crystals with few anions or none in our tests, it missed measured formation enthalpies by 0.05 eV per atom and volumes by 1.5% on average. Its competing phases and elements may have used any of our builds. Put on one zero, their energies agreed within 0.13 meV per atom in nine of ten, but about one magnetic run in fifty ended in another state."}, "notes": ["A learned potential took the relaxation's first steps, and DFT finished it. No distortion of lower symmetry was looked for, except any that an order of spins or orbitals brings, so the crystal may be unstable against one.", "The values with spin–orbit coupling rest on a further run, with no atom moved. All the others leave it out.", "The hull is built from a list of measured and predicted phases of these elements, in the same method. Most of those were relaxed by a learned potential and then loosely by DFT, which in a few left the potential's cell as it was.", "In our tests the cohesive energies of 22 transition metals missed by 0.4 eV per atom on average, and a compound carries its elements' errors in proportion.", "The states at the Fermi level are averaged over about 0.1 eV.", "A label such as B1 counts that element's sites, in the structure's order.", "Our list of phases has no other structure of this formula, so none was compared."], "structure": {"cell": {"a": 3.043, "c": 13.512}, "sites": [["Ta", "2e", 0, 0, 0.2468], ["Nb", "1a", 0, 0, 0], ["Al", "1b", 0, 0, 0.5], ["B", "4h", "1/3", "2/3", 0.1256], ["B", "4h", "1/3", "2/3", 0.3797]], "relaxed_in": "r²SCAN", "before_relaxation": {"source": "a calculated one, made by putting other elements into a structure from the Materials Project or the Crystallography Open Database and relaxing it with the learned potential PET-OMat", "space_group": "P6/mmm", "cell": {"a": 3.063, "c": 13.451}, "sites": [["Ta", "2e", 0, 0, 0.249], ["Nb", "1a", 0, 0, 0], ["Al", "1b", 0, 0, 0.5], ["B", "4h", "1/3", "2/3", 0.1271], ["B", "4h", "1/3", "2/3", 0.3799]]}}, "values": {"formation_energy_eV_per_atom": -0.541, "energy_above_hull_meV_per_atom": 72, "cohesive_energy_eV_per_atom": 6.83, "band_gap_eV": 0.0, "states_at_fermi_level_per_eV_per_atom": 0.24, "unenhanced_sommerfeld_coefficient_mJ_per_K2_per_mol_of_atoms": 0.57, "density_g_per_cm3": 8.71, "volume_Å3_per_atom": 9.03, "magnetic_order": "none", "formation_energy_with_spin_orbit_eV_per_atom": -0.538, "band_gap_with_spin_orbit_eV": 0.0, "states_at_fermi_level_with_spin_orbit_per_eV_per_atom": 0.24, "dimensions_of_bonding": 3, "is_polar": false, "nearest_neighbours_Å": {"B–B": 1.76, "Al–B": 2.39, "Ta–B": 2.4, "Nb–B": 2.44}, "neighbours": {"Ta": "12 B (6 at 2.40 and 6 at 2.51 Å), 6 Ta at 3.04 Å and 1 Nb at 3.33 Å", "Nb": "12 B at 2.44 Å, 6 Nb at 3.04 Å and 2 Ta at 3.33 Å", "Al": "12 B at 2.39 Å", "B1": "3 B at 1.76 Å, 3 Ta at 2.40 Å and 3 Nb at 2.44 Å", "B2": "3 B at 1.76 Å, 3 Al at 2.39 Å and 3 Ta at 2.51 Å"}, "shortest_distances_of_other_pairs_Å": {"Al–Al": 3.04, "Ta–Al": 3.42}, "lowest_mixture_of_other_formulas": [{"formula": "Ta5B12", "space_group": "R-3m", "share_of_atoms": 0.567, "formation_energy_eV_per_atom": -0.711, "structure_is_from": "our own calculations"}, {"formula": "Nb5B12", "space_group": "R-3m", "share_of_atoms": 0.283, "formation_energy_eV_per_atom": -0.719, "structure_is_from": "our own calculations"}, {"formula": "Al23B50", "space_group": "P-1", "share_of_atoms": 0.097, "formation_energy_eV_per_atom": -0.065, "structure_is_from": "the Materials Project"}, {"formula": "Al", "share_of_atoms": 0.053}], "energy_above_that_mixture_meV_per_atom": 72}, "notes_on_the_results": {"notes": ["The formation energy is relative to bcc Ta, bcc Nb, fcc Al and α-rhombohedral B.", "No lower state came from starting with parallel or opposed spins."]}, "run_times": {"relaxation_and_ground_state": ["r²SCAN single point, 9 runs: from 5 s (12 atoms, 128 k-points, spin-polarised) to 35 s (24 atoms, 288 k-points, spin-polarised, light settings) on 4 vCPUs, summing to 2.2 min.", "r²SCAN relaxation (12 atoms, 432 k-points, 6 steps): 7 s on 16 vCPUs (AMD EPYC).", "r²SCAN relaxation (12 atoms, 1,024 k-points, 6 steps): 21 s on 4 vCPUs (Intel Xeon 6975P-C).", "r²SCAN single point with band energies (12 atoms, 507 k-points, bands at 174 k-points): 11 s on 4 vCPUs (Intel Xeon 6975P-C).", "r²SCAN single point with density of states (12 atoms, 300 k-points, 2,400-point k-mesh for the density of states): 19 s on 4 vCPUs (Intel Xeon Platinum 8375C).", "r²SCAN+SOC single point with density of states (12 atoms, 300 k-points, 2,400-point k-mesh for the density of states): 10 s on 16 vCPUs (AMD EPYC).", "Together these used 17 vCPU-minutes."]}}